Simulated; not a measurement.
{"formula": "PuSb2", "space_group": "Cmce", "property": "a calculation that gave no result", "of": {"calculation": "a slab", "settings": {"faces": 3, "most_electrons": 2100, "hybrid_electrons": 1200, "states": true, "thickness": 12, "hybrid": false}, "face": "(1 1 0)", "cut": "1 of 2"}, "method": {"name": "a slab, for the crystal as relaxed in r²SCAN+rVV10", "program": "dft"}, "notes": ["The remaining notes are on the crystal's structure and ground state.", "A partly filled 5f shell has several states in r²SCAN, and a calculation can end in one that is up to 0.1 eV per atom above the lowest, with another gap and another ranking of the magnetic orders. In our tests, r²SCAN's volumes for metals with moments on plutonium ran from 6% too small to 10% too large.", "The ground state's moments on plutonium are the spins alone, without the orbital moments that spin–orbit coupling brings. The real moments on plutonium, and their order, may be quite different, and in many such metals they vanish.", "DFT can miss strong correlation in the 5f bands of plutonium, so the real states at the Fermi level may be quite different.", "r²SCAN+rVV10 can give a metal moments that are too large, or that the real one lacks, and can choose the wrong order."], "structure": {"cell": {"a": 6.202, "b": 6.107, "c": 17.607}, "sites": [["Pu", "8f", 0, 0.1389, 0.1087], ["Sb", "8e", 0.25, 0.3796, 0.25], ["Sb", "8f", 0, 0.1424, 0.4351]], "relaxed_in": "r²SCAN+rVV10", "starting_structure": "a calculated one from the Materials Project"}, "ground_state": {"method": "r²SCAN+rVV10", "program": "dft", "energy_above_hull_meV_per_atom": 0, "magnetic_order": "antiferromagnetic"}, "notes_on_the_results": {"notes": ["The slab of (1 1 0) gave no values. A run needed more time or memory than it was given."]}, "run_times": {"this_calculation": ["The learned potential PET-OMat, first guess at the structure, which DFT may not use (24 atoms): 9 s on 4 vCPUs (AMD EPYC).", "The learned potential PET-OMat, screening and relaxations of candidate slabs, 3 runs (at most 96 atoms): from 66 s (1 face) to 6.2 min (14 faces) on 16 vCPUs, summing to 8.4 min.", "r²SCAN+rVV10 relaxation in a fixed cell (24 atoms, 36 k-points, spin-polarised, cell with vacuum, 4 steps): 9.4 min on 16 vCPUs (Intel Xeon).", "r²SCAN+rVV10 single point, 2 runs (24 atoms, spin-polarised): 6.6 min (324 k-points) and 7.9 min (81 k-points, cell with vacuum) on 16 vCPUs (Intel Xeon).", "r²SCAN+rVV10 relaxation in a fixed cell, with its SCF unconverged, 8 runs (72 atoms, spin-polarised, cell with vacuum): from 32 min (15 k-points) to 2.3 h (10 k-points) on 32 vCPUs (Intel Xeon), summing to 9.5 h.", "r²SCAN+rVV10 relaxation in a fixed cell, out of memory, 4 runs (72 atoms, spin-polarised, cell with vacuum): from 7 s to 8 s (both of those: 10 k-points) on 32 vCPUs (Intel Xeon), summing to 31 s.", "Together these used 314 vCPU-hours."]}}